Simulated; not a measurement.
{"formula": "BaHgSnS4", "space_group": "Ama2", "property": "quasiparticle band gap", "method": {"name": "G₀W₀ from r²SCAN, without phonons or spin–orbit coupling, but for the values that name the coupling", "program": "dft", "known_error": "In our tests on 16 semiconductors with heavy atoms, none an oxide, G₀W₀ from r²SCAN missed the measured band gap by 0.2 eV on average without spin–orbit coupling, and by 0.13 with it."}, "notes": ["For the gap with spin–orbit coupling, each band edge is moved as the coupling moves it in r²SCAN.", "Excitons absorb light below this gap: by some tens of meV in a covalent semiconductor, by up to several tenths of an eV in an oxide, and by 1 to 4 eV where molecular ions or separate groups, such as NO₂⁻ or VO₄³⁻, hold them.", "The DFT code gives the quasiparticle levels, and our own scripts extrapolate them in plane waves and k-points and interpolate them onto a denser mesh of k-points.", "Coordinates of k are in the reciprocal axes of the conventional cell.", "The remaining notes are on the crystal's structure and ground state.", "A measured crystal that otherwise matches it is reported with a distortion to a lower symmetry, which the calculated one lacks."], "caution": "Some of these results are doubtful; see the notes after them.", "values": {"band_gap_eV": 3.28, "gap_type": "indirect, but nearly direct", "valence_top_at": "zone-boundary point k = (0, 1, 0)", "conduction_bottom_at": "Γ", "least_direct_gap_eV": 3.32, "least_direct_gap_at": "Γ", "numerical_error_eV": 0.05, "quasiparticle_weight_at_valence_top": 0.76, "quasiparticle_weight_at_conduction_bottom": 0.8, "gap_between_the_same_states_in_r²SCAN_eV": 2.34, "gap_between_the_same_states_with_bare_exchange_eV": 8.6, "band_gap_with_spin_orbit_eV": 3.27, "least_direct_gap_with_spin_orbit_eV": 3.32}, "measured": ["Measured: band gap 2.77 eV (powder)."], "structure": {"cell": {"a": 10.829, "b": 10.831, "c": 6.663}, "sites": [["Ba", "4a", 0, 0, 0], ["Hg", "4b", 0.25, 0.1749, 0.45], ["Sn", "4b", 0.25, 0.2875, 0.9853], ["S", "4b", 0.25, 0.0959, 0.7913], ["S", "4b", 0.25, 0.4477, 0.747], ["S", "8c", 0.079, 0.2658, 0.2151]], "relaxed_in": "r²SCAN+rVV10", "starting_structure": "a calculated one from the Materials Project"}, "ground_state": {"method": "r²SCAN+rVV10", "program": "dft", "energy_above_hull_meV_per_atom": 4, "band_gap_eV": 2.3, "band_gap_with_spin_orbit_eV": 2.28, "magnetic_order": "none"}, "notes_on_the_results": {"notes": ["G₀W₀ starts from r²SCAN without rVV10, whose gap on this structure is 2.34 eV.", "Other k-points, in another valley or along a flat band, lie so near an edge in energy that whether the gap is direct is too close to tell. Taken at face value, the valence band is 0.05 eV lower at Γ than at the zone-boundary point k = (0, 1, 0).", "In r²SCAN+rVV10 the valence-band top is at Γ, where G₀W₀'s band is too near its own top to tell which is higher.", "On 64 k-points, with the screening and the empty bands cut off at 100 eV, G₀W₀'s gap is an unconverged 3.22 eV. Extrapolating the mesh, from 8 and 64 points, changes that by 0.00 eV. Extrapolating the basis, by runs with harder PAW files and cutoffs of up to 260 eV on a coarser mesh, and by a remainder that is fitted to higher cutoffs in small cells, changes it by +0.06 eV. The numerical error is about ±0.05 eV, mostly from the basis.", "Spin–orbit coupling changes r²SCAN's gap by under 0.02 eV."]}, "run_times": {"this_property": ["G₀W₀@r²SCAN quasiparticle energies with their ground state, 3 runs (14 atoms): from 15 s (4 k-points, 955 bands, 100 eV screening cutoff) to 2.9 min (8 k-points, 955 bands, 100 eV screening cutoff) on 4 vCPUs (Intel Xeon), summing to 3.7 min.", "G₀W₀@r²SCAN quasiparticle energies with their ground state (14 atoms, 4 k-points, 1,957 bands, 165 eV screening cutoff): 66 s on 16 vCPUs (Intel Xeon).", "G₀W₀@r²SCAN quasiparticle energies with their ground state (14 atoms, 4 k-points, 3,796 bands, 260 eV screening cutoff): 61 s on 60 vCPUs (Intel Xeon).", "r²SCAN+rVV10 single point with band energies (14 atoms, 32 k-points, bands at 7 k-points): 46 s on 4 vCPUs (Intel Xeon).", "G₀W₀@r²SCAN quasiparticle energies with their ground state (14 atoms, 64 k-points, 955 bands, 100 eV screening cutoff): 6.0 min on 16 vCPUs (Intel Xeon).", "r²SCAN+rVV10 single point with band energies (14 atoms, 32 k-points, bands at 7 k-points): 17 s on 4 vCPUs (Intel Xeon).", "r²SCAN single point, 2 runs (14 atoms): 12 s (32 k-points) and 24 s (108 k-points) on 4 vCPUs (AMD EPYC).", "r²SCAN single point with band energies (14 atoms, 32 k-points, bands at 54 k-points): 14 s on 16 vCPUs (AMD EPYC).", "r²SCAN single point with band energies (14 atoms, 32 k-points, bands at 8 k-points): 19 s on 4 vCPUs (AMD EPYC).", "r²SCAN+SOC single point with band energies (14 atoms, 32 k-points, with a search for the band edges over many further k-points): 17 s on 16 vCPUs (Intel Xeon).", "Together these used 3.4 vCPU-hours."]}}